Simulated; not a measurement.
{"formula": "Ca3ScSe4", "space_group": "Cmmm", "property": "relaxed structure and formation energy", "method": {"name": "r²SCAN", "program": "dft", "known_error": "On compounds other than oxides and halides in our tests, it missed measured formation enthalpies by 0.06 eV per atom and volumes by 1.6% on average. Its competing phases and elements may have used any of our builds. Put on one zero, their energies agreed within 0.13 meV per atom in nine of ten, but about one magnetic run in fifty ended in another state."}, "notes": ["A learned potential took the relaxation's first steps, and DFT finished it. No distortion of lower symmetry was looked for, except any that an order of spins or orbitals brings, so the crystal may be unstable against one.", "The hull is built from a list of measured and predicted phases of these elements, in the same method. Most of those were relaxed by a learned potential and then loosely by DFT, which in a few left the potential's cell as it was.", "In our tests the cohesive energies of 22 transition metals missed by 0.4 eV per atom on average, and a compound carries its elements' errors in proportion.", "The states at the Fermi level are averaged over about 0.1 eV.", "A label such as Ca1 counts that element's sites, in the structure's order.", "The formation energy is relative to fcc Ca, hcp Sc (ferromagnetic in r²SCAN, unlike the real metal; the moments lower that metal by about 40 meV per Sc atom) and trigonal Se.", "Our list of phases has no other structure of this formula, so none was compared."], "caution": "Some of these results are doubtful; see the notes after them.", "values": {"formation_energy_eV_per_atom": -2.153, "energy_above_hull_meV_per_atom": 49, "cohesive_energy_eV_per_atom": 4.7, "band_gap_eV": 0.0, "states_at_fermi_level_per_eV_per_atom": 0.31, "unenhanced_sommerfeld_coefficient_mJ_per_K2_per_mol_of_atoms": 0.73, "density_g_per_cm3": 4.1, "volume_Å3_per_atom": 24.34, "magnetic_order": "ferromagnetic", "kind_of_order_is_decided_in_this_method": false, "net_moment_μB_per_formula_unit": 0.16, "dimensions_of_bonding": 3, "is_polar": false, "nearest_neighbours_Å": {"Sc–Se": 2.81, "Ca–Se": 2.9}, "neighbours": {"Ca1": "6 Se (4 at 2.97 and 2 at 2.99 Å) [CaSe₆ octahedron, angles 87 to 93°]", "Ca2": "6 Se at 2.90 Å [CaSe₆ octahedron, angles 87 to 93°]", "Sc": "6 Se (2 at 2.81 and 4 at 2.82 Å) [ScSe₆ octahedron]", "Se1": "2 Sc at 2.82 Å and 4 Ca (2 at 2.90 and 2 at 2.97 Å)", "Se2": "1 Sc at 2.81 Å and 5 Ca (4 at 2.90 and 1 at 2.99 Å)"}, "lowest_mixture_of_other_formulas": [{"formula": "CaSe", "space_group": "Fm-3m", "share_of_atoms": 0.75, "formation_energy_eV_per_atom": -2.324, "structure_is_from": "the Materials Project"}, {"formula": "ScSe", "space_group": "P6_3/mmc", "share_of_atoms": 0.25, "formation_energy_eV_per_atom": -1.836, "structure_is_by_analogy": true}], "energy_above_that_mixture_meV_per_atom": 49}, "structure": {"cell": {"a": 8.23, "b": 11.589, "c": 4.082}, "sites": [["Ca", "2a", 0, 0, 0], ["Ca", "4f", 0.25, 0.25, 0.5], ["Sc", "2b", 0.5, 0, 0], ["Se", "4h", 0.263, 0, 0.5], ["Se", "4i", 0, 0.2576, 0]], "relaxed_in": "r²SCAN", "before_relaxation": {"source": "a calculated one from the Alexandria database", "space_group": "Cmmm", "cell": {"a": 8.263, "b": 11.638, "c": 4.098}, "sites": [["Ca", "2a", 0, 0, 0], ["Ca", "4f", 0.25, 0.25, 0.5], ["Sc", "2b", 0.5, 0, 0], ["Se", "4h", 0.2637, 0, 0.5], ["Se", "4i", 0, 0.2578, 0]]}}, "notes_on_the_results": {"notes": ["Through its 6 Se, Ca1 shares edges with 10 Ca and 2 Sc, and corners with 6 Sc. Through its 6 Se, Ca2 shares edges with 8 Ca and 4 Sc, and corners with 6 Ca (Ca–Se–Ca 176 to 177°). Through its 6 Se, Sc shares edges with 10 Ca and 2 Sc, and corners with 6 Ca.", "The ScSe in the mixture lies 33 meV per atom below a measured form, which is in space group Fm-3m (COD 1537916).", "The magnetic order is undecided, since the lowest states are too close to rank with confidence. DFT often gives a metal weak moments that the real one lacks, so this one's may not be real."]}, "run_times": {"relaxation_and_ground_state": ["The learned potential PET-MAD, first guess at the structure, which DFT may not use (8 atoms): 14 s on 4 vCPUs (AMD EPYC).", "r²SCAN single point, 7 runs (8 atoms): from 11 s (180 k-points, light settings) to 26 s (320 k-points, spin-polarised, light settings) on 4 vCPUs (AMD EPYC), summing to 2.1 min.", "r²SCAN single point, 5 runs (spin-polarised): from 10 s (16 atoms, 108 k-points, light settings) to 15 s (8 atoms, 432 k-points) on 16 vCPUs (AMD EPYC), summing to 57 s.", "r²SCAN relaxation (8 atoms, 224 k-points, spin-polarised, 5 steps): 14 s on 16 vCPUs (AMD EPYC).", "r²SCAN single point with band energies (8 atoms, 432 k-points, bands at 185 k-points, spin-polarised): 23 s on 16 vCPUs (AMD EPYC).", "Together these used 34 vCPU-minutes."]}}